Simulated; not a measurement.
{"formula": "ThPu2N4", "space_group": "Cmcm", "property": "orbital make-up of the electronic states", "method": {"name": "r²SCAN, with Löwdin's projections of the states", "program": "our DFT code", "known_error": "In our tests on 61 crystals, our DFT code and VASP agreed within 0.05 eV on a centre and 1 point on a share nine times in ten, but another choice of orbitals often changes a share by 10 to 60% of itself, and typically moves a centre by 0.1 eV, or by 0.3 for an early metal's d and 0.7 for a metal's p."}, "notes": ["Our DFT code projects the states on free atoms' orbitals, made orthogonal by Löwdin's method, and our own script averages over energy, so counts and shares are approximate.", "A shell's centre is the mean energy of the middle 80% of its filled states, over all its element's atoms, and its marks are the means around their 10% and 90% points. Its count includes its share of the bonds, so a formally empty shell has one too.", "What a shell has below the lowest energy that is counted, as in the 2s bands of N, O and F, is left out, so its count can be short.", "Energies are from the Fermi level, and states are counted down to −12 eV. A shell may have gaps between its marks, so its centre is a mean and needn't be a level. Weight in a distant band can pull a mark far out, and the centre too.", "In reality the 5f states of Pu are much changed by spin–orbit coupling and by correlation, which are left out, so their figures are only a rough guide.", "Densities of states are of both spins, and are converged to about 5%, except beside narrow peaks and in dips. Those at the Fermi level are averaged over about 0.1 eV, so beside a steep edge they take in its tail.", "The rest of the states lies in shells that aren't named, such as most elements' outer s, or in no orbital, as between the atoms. Most metals' empty p shells aren't projected on, so their neighbours' counts and shares take in part of that weight.", "The d shells of Th and Pu are wide enough to take in part of the neighbours' states, so their weight in the filled states and at the Fermi level can be too high.", "The f shell of Th is empty in the free atom, so its count is mixed in from other states, and its weight in the filled states and at the Fermi level depends much on the projection.", "These states are calculated without spin–orbit coupling, which would split Th 5f and Th 6d.", "The remaining notes are on the crystal's structure and ground state.", "A partly filled 5f shell has several states in r²SCAN, and a calculation can end in one that is up to 0.1 eV per atom above the lowest, with another gap and another ranking of the magnetic orders. In our tests, r²SCAN's volumes for metals with moments on plutonium ran from 6% too small to 10% too large.", "The ground state's moments on plutonium are the spins alone, without the orbital moments that spin–orbit coupling brings. The real moments on plutonium, and their order, may be quite different, and in many such metals they vanish.", "DFT can miss strong correlation in the 5f bands of plutonium, so the real states at the Fermi level may be quite different.", "r²SCAN can give a metal moments that are too large, or that the real one lacks, and can choose the wrong order."], "caution": "The crystal's structure or ground state is in some doubt; see the notes after the results.", "structure": {"cell": {"a": 3.441, "b": 11.52, "c": 10.792}, "sites": [["Th", "4c", 0, 0.1119, 0.25], ["Pu", "8f", 0, 0.3685, 0.0699], ["N", "4a", 0, 0, 0], ["N", "4c", 0, 0.4676, 0.25], ["N", "8f", 0, 0.2782, 0.6113]], "relaxed_in": "r²SCAN", "starting_structure": "a calculated one from the Alexandria database"}, "values": {"filled_shells": {"Th 6d": {"electrons_per_atom": 1.6, "centre_eV": -3.23, "lower_mark_eV": -4.5, "upper_mark_eV": -1.5}, "Th 5f": {"electrons_per_atom": 0.6, "centre_eV": -2.43, "lower_mark_eV": -4.0, "upper_mark_eV": -0.8}, "Pu 6d": {"electrons_per_atom": 1.6, "centre_eV": -3.27, "lower_mark_eV": -4.6, "upper_mark_eV": -1.4}, "Pu 5f": {"electrons_per_atom": 5.0, "centre_eV": -1.38, "lower_mark_eV": -3.0, "upper_mark_eV": -0.4}, "N 2p": {"electrons_per_atom": 3.8, "centre_eV": -2.85, "lower_mark_eV": -4.3, "upper_mark_eV": -1.4}}, "states_at_the_fermi_level_per_eV_per_atom": 0.13, "mean_states_per_eV_per_atom_in_ranges_from_the_fermi_level": {"−1.5 to 0 eV": 0.85, "−0.3 to 0 eV": 0.41, "0 to 0.3 eV": 0.16, "0 to 1.5 eV": 0.56}, "shares_at_the_fermi_level_percent": {"Pu 5f": 70, "N 2p": 18, "Pu 6d": 6, "Th 6d": 2, "Th 5f": 2, "the rest": 2}, "states_at_the_fermi_level_per_eV_per_atom_of_its_element": {"Th 6d": 0.021, "Th 5f": 0.018, "Pu 6d": 0.025, "Pu 5f": 0.31, "N 2p": 0.041}}, "ground_state": {"method": "r²SCAN", "program": "our DFT code", "energy_above_hull_meV_per_atom": 3, "magnetic_order": "ferromagnetic"}, "notes_on_the_results": {"notes": ["Within 1.5 eV of the Fermi level the density of states, per eV and atom and averaged over about 0.1 eV, is highest (1.60) at −1.20 eV. It stays above half of that from −1.43 to −0.83 eV. Within 1.5 eV of the Fermi level it is lowest (0.11) at +0.05 eV.", "The remaining notes are on the crystal's structure and ground state.", "The ground state's bands, in r²SCAN, touch or overlap only slightly, and that functional can close a real gap.", "Spin–orbit coupling takes the ground state's density of states at the Fermi level from 0.13 to 0.19 per eV per atom."]}, "run_times": {"this_property": ["Our DFT code, r²SCAN single point with density of states (14 atoms, 484 k-points, 2,400-point k-mesh for the density of states, spin-polarised): 6.3 min on 16 vCPUs (Intel Xeon)."]}}